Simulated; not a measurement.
{"formula": "Na2Li3TlBr6", "space_group": "C2/m", "property": "spin–orbit splittings at the band edges", "method": {"name": "r²SCAN with spin–orbit coupling", "program": "dft", "known_error": "In our tests on 11 semiconductors with no atom heavier than tellurium, r²SCAN's split-off energies were typically 5% under the measured ones (in Carrier and Wei, arXiv:cond-mat/0403409), while its gaps are usually too narrow, and its spin splittings have had only one test against measurement (Sakano et al., arXiv:1205.3005)."}, "notes": ["The bands, and so the gap, were made self-consistent with spin–orbit coupling, with no atom moved.", "The crystal has an inversion, which with time reversal keeps every level twofold, so no band's spins are split.", "Coordinates of k are in the reciprocal axes of the conventional cell.", "The remaining notes are on the crystal's structure and ground state.", "Without spin–orbit coupling, the gap in r²SCAN+rVV10 of a halide of Tl or Pb is typically about 10% too narrow.", "With spin–orbit coupling a gap in r²SCAN+rVV10 is usually too narrow, so it needn't be nearer the real one than the gap without."], "values": {"r²SCAN_gap_without_the_coupling_eV": 3.25, "r²SCAN_gap_with_the_coupling_eV": 3.03, "valence_top_at": "near k = (1, 0.13, −0.5)", "conduction_bottom_at": "zone-boundary point k = (0.5, 0.5, 0)", "valence_spin_splitting_meV": 0, "valence_spin_splitting_coefficient_α_eV_Å": 0, "conduction_spin_splitting_meV": 0, "conduction_spin_splitting_coefficient_α_eV_Å": 0}, "structure": {"cell": {"a": 18.086, "b": 4.047, "c": 8.422, "beta": 105.13}, "sites": [["Na", "4i", 0.333, 0, 0.1667], ["Li", "2a", 0, 0, 0], ["Li", "4i", 0.3318, 0, 0.6805], ["Tl", "2c", 0, 0, 0.5], ["Br", "4i", 0.1639, 0, 0.0886], ["Br", "4i", 0.18, 0, 0.5806], ["Br", "4i", 0.4927, 0, 0.7856]], "relaxed_in": "r²SCAN+rVV10", "starting_structure": "a calculated one from the Alexandria database"}, "ground_state": {"method": "r²SCAN+rVV10", "program": "dft", "energy_above_hull_meV_per_atom": 45, "magnetic_order": "none"}, "notes_on_the_results": {"notes": ["Without the coupling, neither edge is a threefold level that lies clear of the other bands, so no split-off energy is given."]}, "run_times": {"this_property": ["r²SCAN single point, 2 runs (12 atoms): 7 s (36 k-points) and 13 s (135 k-points) on 4 vCPUs (Intel Xeon).", "r²SCAN single point with band energies (12 atoms, 36 k-points, bands at 87 k-points): 6 s on 16 vCPUs (Intel Xeon).", "r²SCAN single point with band energies, 2 runs (12 atoms, 36 k-points): 14 s (bands at 52 k-points) and 22 s (bands at 30 k-points) on 4 vCPUs (Intel Xeon).", "r²SCAN+SOC single point with band energies (12 atoms, 36 k-points, with a search for the band edges over many further k-points): 12 s on 16 vCPUs (Intel Xeon).", "Together these used 8.5 vCPU-minutes."]}}